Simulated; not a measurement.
{"formula": "C14H24N2O16S2", "space_group": "P-1", "property": "electric field gradients and quadrupole couplings", "method": {"name": "r²SCAN+rVV10", "program": "dft", "known_error": "In our tests on 74 crystals, 83 quadrupole couplings of various elements lay typically 10% from the measured ones, and within 25% four times in five, though small ones can be far off."}, "notes": ["The gradients are for atoms at rest. Vzz is the tensor's principal value of largest size. A coupling is the size of eQVzz/h, for the isotope's tabulated quadrupole moment Q (Stone, IAEA, INDC(NDS)-0833, 2021). A site's number counts its element's sites in the structure's order.", "Our tests had no ²H, and no ¹⁴N in a molecule. Where water or a CH₃, NH₃ or NH₄ group turns, a measured coupling is an average, and can be far smaller.", "The remaining notes are on the crystal's structure and ground state.", "In a crystal of molecules, the gap in r²SCAN+rVV10 was typically 35 to 45% narrower than by G₀W₀ in our tests."], "caution": "Some of these results are doubtful; see the notes after them.", "structure": {"cell": {"a": 6.976, "b": 6.97, "c": 11.237, "alpha": 78.76, "beta": 79.6, "gamma": 78.31}, "sites": [["C", "2i", 0.0757, 0.1526, 0.2198], ["C", "2i", 0.1183, 0.2789, 0.1113], ["C", "2i", 0.122, 0.9465, 0.2235], ["C", "2i", 0.2087, 0.2014, 0.0046], ["C", "2i", 0.2116, 0.8676, 0.1194], ["C", "2i", 0.2558, 0.9932, 0.0092], ["C", "2i", 0.3493, 0.9122, 0.8978], ["H", "2i", 0.0057, 0.2125, 0.3024], ["H", "2i", 0.0803, 0.4383, 0.1067], ["H", "2i", 0.195, 0.4313, 0.6456], ["H", "2i", 0.2483, 0.7086, 0.1217], ["H", "2i", 0.3104, 0.2412, 0.8378], ["H", "2i", 0.3078, 0.5468, 0.535], ["H", "2i", 0.3433, 0.0626, 0.5927], ["H", "2i", 0.308, 0.4455, 0.313], ["H", "2i", 0.4568, 0.6758, 0.8306], ["H", "2i", 0.4148, 0.9115, 0.4201], ["H", "2i", 0.4728, 0.543, 0.6696], ["H", "2i", 0.4778, 0.144, 0.3875], ["O", "2i", 0.0644, 0.5935, 0.3284], ["O", "2i", 0.1023, 0.1271, 0.5672], ["O", "2i", 0.2482, 0.3264, 0.901], ["O", "2i", 0.2525, 0.7596, 0.424], ["O", "2i", 0.3296, 0.4465, 0.6076], ["O", "2i", 0.3858, 0.0217, 0.7983], ["O", "2i", 0.3912, 0.7181, 0.9112], ["O", "2i", 0.4454, 0.3758, 0.303], ["N", "2i", 0.4894, 0.0015, 0.5646], ["S", "2i", 0.078, 0.7836, 0.3622]], "relaxed_in": "r²SCAN+rVV10", "starting_structure": "a measured one from the Crystallography Open Database"}, "values": {"sites": {"C1": {"Vzz_1e21_V_per_m2": 3.43, "asymmetry": 0.18}, "C2": {"Vzz_1e21_V_per_m2": 2.25, "asymmetry": 0.26}, "C3": {"Vzz_1e21_V_per_m2": -1.72, "asymmetry": 0.21}, "C4": {"Vzz_1e21_V_per_m2": -3.54, "asymmetry": 0.46}, "C5": {"Vzz_1e21_V_per_m2": 3.42, "asymmetry": 0.14}, "C6": {"Vzz_1e21_V_per_m2": 1.02, "asymmetry": 0.97}, "C7": {"Vzz_1e21_V_per_m2": 3.55, "asymmetry": 0.74}, "H1": {"Vzz_1e21_V_per_m2": 2.8, "asymmetry": 0.05, "isotope": "2H", "quadrupole_coupling_size_MHz": 0.194, "highest_NQR_line_MHz": 0.147}, "H2": {"Vzz_1e21_V_per_m2": 2.87, "asymmetry": 0.07, "isotope": "2H", "quadrupole_coupling_size_MHz": 0.199, "highest_NQR_line_MHz": 0.152}, "H3": {"Vzz_1e21_V_per_m2": 3.64, "asymmetry": 0.11, "isotope": "2H", "quadrupole_coupling_size_MHz": 0.252, "highest_NQR_line_MHz": 0.196}, "H4": {"Vzz_1e21_V_per_m2": 2.86, "asymmetry": 0.05, "isotope": "2H", "quadrupole_coupling_size_MHz": 0.198, "highest_NQR_line_MHz": 0.15}, "H5": {"Vzz_1e21_V_per_m2": 2.75, "asymmetry": 0.18, "isotope": "2H", "quadrupole_coupling_size_MHz": 0.19, "highest_NQR_line_MHz": 0.151}, "H6": {"Vzz_1e21_V_per_m2": 3.54, "asymmetry": 0.12, "isotope": "2H", "quadrupole_coupling_size_MHz": 0.245, "highest_NQR_line_MHz": 0.191}, "H7": {"Vzz_1e21_V_per_m2": 2.44, "asymmetry": 0.08, "isotope": "2H", "quadrupole_coupling_size_MHz": 0.169, "highest_NQR_line_MHz": 0.13}, "H8": {"Vzz_1e21_V_per_m2": 3.43, "asymmetry": 0.1, "isotope": "2H", "quadrupole_coupling_size_MHz": 0.237, "highest_NQR_line_MHz": 0.184}, "H9": {"Vzz_1e21_V_per_m2": 2.42, "asymmetry": 0.11, "isotope": "2H", "quadrupole_coupling_size_MHz": 0.167, "highest_NQR_line_MHz": 0.13}, "H10": {"Vzz_1e21_V_per_m2": 2.27, "asymmetry": 0.12, "isotope": "2H", "quadrupole_coupling_size_MHz": 0.157, "highest_NQR_line_MHz": 0.122}, "H11": {"Vzz_1e21_V_per_m2": 2.61, "asymmetry": 0.11, "isotope": "2H", "quadrupole_coupling_size_MHz": 0.181, "highest_NQR_line_MHz": 0.14}, "H12": {"Vzz_1e21_V_per_m2": 2.03, "asymmetry": 0.08, "isotope": "2H", "quadrupole_coupling_size_MHz": 0.14, "highest_NQR_line_MHz": 0.108}, "O1": {"Vzz_1e21_V_per_m2": 12.4, "asymmetry": 0.09, "isotope": "17O", "quadrupole_coupling_size_MHz": 7.67, "highest_NQR_line_MHz": 2.3}, "O2": {"Vzz_1e21_V_per_m2": 12.3, "asymmetry": 0.07, "isotope": "17O", "quadrupole_coupling_size_MHz": 7.61, "highest_NQR_line_MHz": 2.28}, "O3": {"Vzz_1e21_V_per_m2": 13.6, "asymmetry": 0.46, "isotope": "17O", "quadrupole_coupling_size_MHz": 8.43, "highest_NQR_line_MHz": 2.44}, "O4": {"Vzz_1e21_V_per_m2": 12.8, "asymmetry": 0.24, "isotope": "17O", "quadrupole_coupling_size_MHz": 7.9, "highest_NQR_line_MHz": 2.34}, "O5": {"Vzz_1e21_V_per_m2": -13.1, "asymmetry": 0.81, "isotope": "17O", "quadrupole_coupling_size_MHz": 8.11, "highest_NQR_line_MHz": 2.21}, "O6": {"Vzz_1e21_V_per_m2": -12.9, "asymmetry": 0.43, "isotope": "17O", "quadrupole_coupling_size_MHz": 7.96, "highest_NQR_line_MHz": 2.31}, "O7": {"Vzz_1e21_V_per_m2": 12.7, "asymmetry": 0.17, "isotope": "17O", "quadrupole_coupling_size_MHz": 7.85, "highest_NQR_line_MHz": 2.34}, "O8": {"Vzz_1e21_V_per_m2": -11.0, "asymmetry": 0.94, "isotope": "17O", "quadrupole_coupling_size_MHz": 6.8, "highest_NQR_line_MHz": 1.81}, "N": {"Vzz_1e21_V_per_m2": 8.41, "asymmetry": 0.01, "Vzz_axis": "towards a neighbouring N", "isotope": "14N", "quadrupole_coupling_size_MHz": 4.15, "highest_NQR_line_MHz": 3.13}, "S": {"Vzz_1e21_V_per_m2": -1.82, "asymmetry": 0.66, "isotope": "33S", "quadrupole_coupling_size_MHz": 3.05, "highest_NQR_line_MHz": 1.63}}}, "ground_state": {"method": "r²SCAN+rVV10", "program": "dft", "energy_above_hull_meV_per_atom": 138, "magnetic_order": "none"}, "notes_on_the_results": {"notes": ["By Löwdin's projections, N's p orbital along the axis of Vzz holds 1.06 electrons, and the two across it 1.45 each on average. These counts move charge from anions to cations, so they compare only between sites with like neighbours, and to about 0.03 electron. In our tests such counts followed large changes of a gradient, but not always those of about 10%.", "Where the asymmetry is near 1, Vzz's sign and axis say little.", "The remaining notes are on the crystal's structure and ground state.", "Its volume ends 6% smaller than in the measured structure from which it began. The calculation leaves out thermal and zero-point expansion."]}, "run_times": {"this_property": ["r²SCAN+rVV10 single point with electric field gradients (58 atoms, 90 k-points): 22 s on 16 vCPUs (AMD EPYC).", "r²SCAN+rVV10 single point (58 atoms, 90 k-points): 51 s on 16 vCPUs (Intel Xeon).", "Together these used 19 vCPU-minutes."]}}